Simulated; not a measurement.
{"formula": "RuIr5", "space_group": "Cmmm", "property": "Mössbauer parameters", "of": {"nucleus": "99Ru"}, "method": {"name": "r²SCAN", "program": "dft", "known_error": "In our tests its isomer shifts missed 11 measured ones by 0.06 mm/s on average, of a range of 1.9."}, "notes": ["The parameters are for atoms at rest. Velocities are for the γ ray of 89.4 keV. The coupling is eQVzz, for the excited level's tabulated quadrupole moment Q of +231 mb (Stone, IAEA, INDC(NDS)-0833, 2021).", "The isomer shift is against Ru metal, from the density at the nucleus by a straight line that is fitted to the measured shifts of 11 sites. Four of those are complex ions, which we calculated in salts of our own choice. We haven't compared this nucleus's calculated couplings with measured ones.", "Spin–orbit coupling is left out, which can move the gradients at and beside Ir. In our tests it moved some heavy elements' by next to nothing, and Bi's in Bi₂Se₃ by over half."], "caution": "Some of these results are doubtful; see the notes after them.", "structure": {"cell": {"a": 3.831, "b": 11.502, "c": 3.832}, "sites": [["Ru", "2a", 0, 0, 0], ["Ir", "2c", 0.5, 0, 0.5], ["Ir", "4i", 0, 0.3355, 0], ["Ir", "4j", 0, 0.166, 0.5]], "relaxed_in": "r²SCAN", "starting_structure": "a calculated one from the Alexandria database"}, "values": {"sites": {"Ru": {"isomer_shift_mm_per_s": -0.19, "quadrupole_coupling_mm_per_s": -0.05, "Vzz_1e21_V_per_m2": -0.7, "asymmetry": 0.36, "Vzz_axis": "along b"}}}, "ground_state": {"method": "r²SCAN", "program": "dft", "energy_above_hull_meV_per_atom": 0, "magnetic_order": "none"}, "notes_on_the_results": {"notes": ["At Ru, a coarser mesh of k-points changes the quadrupole coupling by 0.01 mm/s.", "By Löwdin's projections, Ru's d orbitals hold 7.22 electrons, and dxy + dx²−y² − (dxz + dyz)/2 − dz² is −0.01, with z along the axis of Vzz. These counts move charge from anions to cations, so they compare only between sites with like neighbours, and to about 0.03 electron. A positive imbalance makes Vzz more positive, but uneven p orbitals, which aren't counted, often outweigh it."]}, "run_times": {"this_property": ["r²SCAN single point with electric field gradients (6 atoms, 4,500 k-points): 18 s on 16 vCPUs (AMD EPYC).", "r²SCAN single point with electric field gradients (6 atoms, 2,112 k-points): 36 s on 4 vCPUs (AMD EPYC).", "r²SCAN single point (6 atoms, 972 k-points): 25 s on 4 vCPUs (AMD EPYC).", "Together these used 8.9 vCPU-minutes."]}}